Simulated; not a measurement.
{"formula": "ScFe4Si2", "space_group": "Pnnm", "property": "surface energy and work function", "of": {"face": "(1 0 0)", "terminations": ["Sc, with Fe at 0.50 Å beneath it as cut", "Fe, with Fe at 0.48 Å and Si at 1.03 Å beneath it as cut"]}, "method": {"name": "r²SCAN on a slab", "program": "dft", "known_error": "In our r²SCAN tests on four faces of Fe and Ni, work functions were 0.25 to 1.0 eV too low, and Fe's mean surface energy matched measurement; other magnets' are untested."}, "notes": ["The slab was started in the crystal's magnetic order, and no other was tried at the face.", "The surface stress is rough: in our test on one face of a metal, it went from 0.8 to 1.9 N/m with the mesh and the thickness.", "The moments are sizes, for each element's outermost atoms, however deep those lie. Each is within a sphere whose radius is about 0.4 of its atom's shortest bond, so a change in that bond at the face changes the value by that alone.", "The cut breaks 21.0 Fe–Fe (2.43 to 2.54 Å), 21.0 Sc–Fe (2.95 to 3.26 Å), 14.0 Fe–Si (2.31 to 2.75 Å) and 10.5 Sc–Si (2.80 to 2.86 Å) bonds per nm², for the two new faces together.", "The slab's two sides differ, so its energy and stress are their means, and any pair of numbers is in the order of the terminations.", "The slab is bare and stoichiometric. A learned potential (PET-OMat) chose its cut and starting positions, from which r²SCAN relaxed it, with its middle held. A reconstruction may have been missed, and no other thickness was tried.", "The remaining notes are on the crystal's structure and ground state.", "r²SCAN puts the magnetic metals Cr, Fe and Co too low in energy beside many of their compounds, so one that has been made can seem unstable, most of all where that element is among its competing phases.", "r²SCAN can give a metal moments that are too large, or that the real one lacks, and can choose the wrong order."], "structure": {"cell": {"a": 6.451, "b": 7.336, "c": 3.899}, "sites": [["Sc", "2a", 0, 0, 0], ["Fe", "4g", 0.1512, 0.3887, 0], ["Fe", "4g", 0.423, 0.151, 0], ["Si", "4g", 0.2641, 0.697, 0]], "relaxed_in": "r²SCAN", "starting_structure": "a calculated one from the Materials Project", "slab": {"atoms": 28, "thickness_A": 12.9, "surface_cell": {"a": 3.9, "b": 7.34, "gamma": 90.0}}}, "values": {"mean_surface_energy_J_per_m2": 2.3, "work_function_eV": [3.27, 4.13], "mean_tensile_surface_stress_averaged_over_directions_N_per_m": 1.2, "outer_atoms_move_out_from_slab_middle_A": [{"Sc": -0.29}, {"Fe": -0.1}], "moment_within_spheres_of_topmost_atoms_μB": [{"Fe": 2.7}, {"Fe": 2.87}], "their_moment_within_spheres_in_the_crystal_μB": [{"Fe": 2.11}, {"Fe": 2.11}]}, "ground_state": {"method": "r²SCAN", "program": "dft", "energy_above_hull_meV_per_atom": 21, "magnetic_order": "antiferromagnetic"}, "notes_on_the_results": {"notes": ["Another cut of this face gives 2.27 J/m².", "The remaining notes are on the crystal's structure and ground state.", "The crystal's relaxation began in space group P4_2/mnm with 14 atoms in the primitive cell, and didn't keep that symmetry."]}, "run_times": {"this_property": ["The learned potential PET-OMat, first guess at the structure, which DFT may not use (14 atoms): 11 s on 4 vCPUs (AMD EPYC).", "The learned potential PET-OMat, screening and relaxations of candidate slabs, 3 runs (at most 96 atoms): from 58 s (1 face) to 3.3 min (14 faces) on 16 vCPUs, summing to 5.3 min.", "r²SCAN relaxation in a fixed cell, 5 runs (spin-polarised, cell with vacuum): from 2.0 min (28 atoms, 50 k-points, 6 steps) to 5.7 min (56 atoms, 30 k-points, 8 steps) on 16 vCPUs (AMD EPYC), summing to 18 min.", "r²SCAN single point, 10 runs (spin-polarised): from 48 s (14 atoms, 1,134 k-points) to 4.5 min (56 atoms, 70 k-points, cell with vacuum) on 16 vCPUs (AMD EPYC), summing to 23 min.", "Together these used 12 vCPU-hours.", "These runs were for 5 cuts of its faces together."]}}